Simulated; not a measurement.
{"formula": "Y2RuRhGe2", "space_group": "Pmc2_1", "property": "Mössbauer parameters", "of": {"nucleus": "99Ru"}, "method": {"name": "r²SCAN", "program": "dft", "known_error": "In our tests its isomer shifts missed 11 measured ones by 0.06 mm/s on average, of a range of 1.9."}, "notes": ["The parameters are for atoms at rest. Velocities are for the γ ray of 89.4 keV. The coupling is eQVzz, for the excited level's tabulated quadrupole moment Q of +231 mb (Stone, IAEA, INDC(NDS)-0833, 2021).", "The isomer shift is against Ru metal, from the density at the nucleus by a straight line that is fitted to the measured shifts of 11 sites. Four of those are complex ions, which we calculated in salts of our own choice. We haven't compared this nucleus's calculated couplings with measured ones."], "values": {"sites": {"Ru": {"isomer_shift_mm_per_s": -0.36, "quadrupole_coupling_mm_per_s": 0.48, "Vzz_1e21_V_per_m2": 6.17, "asymmetry": 0.35, "Vzz_axis": "along c (towards a neighbouring Ge)"}}}, "structure": {"cell": {"a": 4.363, "b": 7.345, "c": 6.992}, "sites": [["Y", "2a", 0, 0.0571, 0], ["Y", "2b", 0.5, 0.4428, 0.0155], ["Ru", "2a", 0, 0.3135, 0.6623], ["Rh", "2b", 0.5, 0.185, 0.3543], ["Ge", "2a", 0, 0.3607, 0.3057], ["Ge", "2b", 0.5, 0.1482, 0.7147]], "relaxed_in": "r²SCAN", "starting_structure": "a guess, made by putting other elements into another crystal's structure, and relaxing or resizing it with learned potentials"}, "ground_state": {"method": "r²SCAN", "program": "dft", "energy_above_hull_meV_per_atom": 11, "magnetic_order": "none"}, "notes_on_the_results": {"notes": ["By Löwdin's projections, Ru's d orbitals hold 7.49 electrons, and dxy + dx²−y² − (dxz + dyz)/2 − dz² is +0.15, with z along the axis of Vzz. These counts move charge from anions to cations, so they compare only between sites with like neighbours, and to about 0.03 electron. A positive imbalance makes Vzz more positive, but uneven p orbitals, which aren't counted, often outweigh it."]}, "run_times": {"this_property": ["r²SCAN single point with electric field gradients, 2 runs (12 atoms): 19 s (400 k-points) and 31 s (840 k-points) on 16 vCPUs (AMD EPYC).", "r²SCAN single point (12 atoms, 400 k-points): 25 s on 16 vCPUs (AMD EPYC).", "Together these used 20 vCPU-minutes."]}}